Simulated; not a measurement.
{"formula": "Na3Y3HfSe8", "space_group": "R-3m", "property": "electric field gradients and quadrupole couplings", "method": {"name": "r²SCAN+rVV10", "program": "dft", "known_error": "In our tests on 74 crystals, 83 quadrupole couplings of various elements lay typically 10% from the measured ones, and within 25% four times in five, though small ones can be far off."}, "notes": ["The gradients are for atoms at rest. Vzz is the tensor's principal value of largest size. A coupling is the size of eQVzz/h, for the isotope's tabulated quadrupole moment Q (Stone, IAEA, INDC(NDS)-0833, 2021). A site's number counts its element's sites in the structure's order.", "Spin–orbit coupling is left out, which can move the gradients at and beside Hf. In our tests it moved some heavy elements' by next to nothing, and Bi's in Bi₂Se₃ by over half.", "The remaining notes are on the crystal's structure and ground state.", "The gap in r²SCAN+rVV10 is typically 20 to 30% too narrow, by our tests.", "With spin–orbit coupling a gap in r²SCAN+rVV10 is usually too narrow, so it needn't be nearer the real one than the gap without."], "values": {"sites": {"Na": {"Vzz_1e21_V_per_m2": -0.141, "asymmetry": 0.17, "Vzz_axis": "along c", "isotope": "23Na", "quadrupole_coupling_size_MHz": 0.355, "highest_NQR_line_MHz": 0.178}, "Y": {"Vzz_1e21_V_per_m2": 1.43, "asymmetry": 0.13}, "Hf": {"Vzz_1e21_V_per_m2": -0.61, "asymmetry": 0.0, "isotope": "177Hf", "quadrupole_coupling_size_MHz": 49.7, "highest_NQR_line_MHz": 10.7}, "Se1": {"Vzz_1e21_V_per_m2": 1.45, "asymmetry": 0.0}, "Se2": {"Vzz_1e21_V_per_m2": 3.37, "asymmetry": 0.26}}}, "structure": {"cell": {"a": 8.098, "c": 20.717}, "sites": [["Na", "9d", 0.5, 0, 0.5], ["Y", "9e", 0.5, 0, 0], ["Hf", "3a", 0, 0, 0], ["Se", "6c", 0, 0, 0.2553], ["Se", "18h", 0.1582, 0.8418, 0.0747]], "relaxed_in": "r²SCAN+rVV10", "starting_structure": "a calculated one from the Alexandria database"}, "ground_state": {"method": "r²SCAN+rVV10", "program": "dft", "energy_above_hull_meV_per_atom": 14, "magnetic_order": "none"}, "run_times": {"this_property": ["r²SCAN+rVV10 single point with electric field gradients (15 atoms, 100 k-points): 50 s on 4 vCPUs (Intel Xeon)."]}}